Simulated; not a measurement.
{"step": "AlCl3F* → AlCl2F* + Cl*", "face": "RhAl(110)", "about": "Part of a network of reactions for the thermal atomic layer deposition of RhAl on itself. The slab was cut from the crystal at rev-vdW-DF2's lattice (a = 2.990 Å), and is 6.4 Å thick, with its lowest 50% of atoms held and Al and Rh outermost. In rev-vdW-DF2 it had the lowest surface energy of 8 endings of 5 low-index faces that aren't polar, each in its smallest cell, at chemical potentials midway between those of the film's equilibria with its two neighbouring solids. In rev-vdW-DF2's tests of this slab with Cl, CO and an adatom, a finer k-mesh than the energies' moved an energy of adsorption by up to 0.04 eV (2.3%), a wider cell (where the site was the same) by 0.009 eV (0.5%), and more held layers by 0.06 eV (3.7%), where the percentages are of those energies' mean size.", "method": "Plane-wave PAW DFT in our DFT code. rev-vdW-DF2 made the structures and vibrations, from starts that learned potentials proposed, and r²SCAN+rVV10, optB88-vdW and RPBE are single points on those structures. optB88-vdW is close kin to rev-vdW-DF2, so their agreement shows little, and RPBE has no dispersion, so it binds large fragments too weakly. A star marks what is adsorbed. Each fragment is alone in its cell on a clean face, where a film that grows is crowded and rough. Energies are electronic, with no zero-point energy unless they say so. The slab is Al32Rh32, with its lowest 32 atoms held, in a cell of 1.01 nm² by 25 Å, with a dipole correction. Its k-mesh is 2×2 shifted for structures and 3×3 for energies, which are extrapolated from a Gaussian smearing of 0.2 eV. Each energy had a search for lower electronic states. rev-vdW-DF2's also tested for a magnet, and the other methods have spin only where it found one. Wavenumbers are with the slab held still, so by the reduced mass the stretch of a bond to one of its atoms is too low, by up to about half where that atom is much the lighter. Reactants and products are each at their lowest found, and apart, from runs that aren't among those timed here. Atoms count as bonded within 1.22 times the sum of their covalent radii plus 0.1 Å, and hollows of different stacking aren't told apart.", "search": "The learned potential PET-MAD began 18 scans and 40 guesses with the bonds half made, and refined the lowest, which it also tried at 24 other places. Another learned potential climbed from 32 copies of the lowest tops. DFT tried 3 of the lowest paths, and a lower one may exist. Moves between sites and conformers are taken to be faster than the step. One calculator jumped between all these structures, which is the likely cause of any warning on its trajectory's energy.", "known_errors": ["Against 15 barriers of small molecules on Ru, Rh, Ir and NiAl, derived from measurements (three are those of functionals that match molecular beams, one of them RPBE), the mean absolute error was 0.41 eV (46% of the mean size) in rev-vdW-DF2, 0.50 (55%) in r²SCAN+rVV10, 0.35 (39%) in optB88-vdW and 0.16 (18%) in RPBE. On average rev-vdW-DF2 put the 7 from the gas 0.56 eV (77%) too low, the 5 splittings on the surface 0.29 eV (31%) too low and the 3 recombinations 0.28 eV (22%) too high. In rev-vdW-DF2, 29 differences between them of over 0.2 eV (0.87 on average) were 58% off, and 86% had the right sign. So rev-vdW-DF2 missed our pass mark (0.2 eV and 25%, with differences under 50% off and 85% right in sign). RPBE met it. Trends between faces are barely tested. No measured case had a halogen, a precursor or a large ligand, or was on Mo or a silicide.", "In all 26 whole reactions that were checked against tabulated enthalpies (of metal halides, carbonyls and RuO₄), all four methods put the way from the gaseous precursor to the film too far uphill, by a mean 1.6 to 1.9 eV a molecule (47% to 57% of the mean size). Their spread doesn't show this error, and how it's shared among the steps is unknown.", "A random 162 steps were searched again on PET-MAD alone, about three times as hard and from another seed. In rev-vdW-DF2 its top was over 0.1 eV lower (about 14% of a typical barrier) in 24, and that much higher in 11. Only 10 of the lower ones were converged saddles that lead to the products, and those were at most 0.5 eV lower.", "As a test of the program alone, VASP made r²SCAN+rVV10 single points on the same structures for 1099 steps of smaller fragments without spin. Its barriers differed from our DFT code's by a mean 0.004 eV (0.6% of their mean size), and by at most 0.03."], "outcome": "The top is a saddle that was converged on DFT's forces, with a negative curvature along its mode. DFT relaxations from its two sides gave the structures before and after it. Those could stop at 0.05 eV/Å, so either may be a shelf and no true minimum.", "top_above_the_reactants_eV": {"rev-vdW-DF2": 0.45, "r²SCAN+rVV10": 0.47, "optB88-vdW": 0.52, "RPBE": 0.56, "range": "0.11 eV, 22% of their mean size (0.07 eV without RPBE)"}, "reaction_energy_eV": {"rev-vdW-DF2": -0.3, "r²SCAN+rVV10": -0.29, "optB88-vdW": -0.22, "RPBE": -0.19, "range": "0.11 eV, 44% of their mean size (0.08 eV without RPBE)", "signs": "agree"}, "rates": {"about": "By transition-state theory, at kT/h over the highest in free energy of the top and the two sides, with no tunnelling, diffusion or count of equivalent paths. Where two fragments meet, a constant is per site, and is to be multiplied by both coverages. The adsorbate's atoms vibrate harmonically on a rigid slab, with imaginary modes and those under 50 cm⁻¹ raised to that, which understates the entropy of what is loosely bound.", "°C": [200, 300, 400], "forward": {"rev-vdW-DF2_zero_point_change_to_the_top_eV": -0.02, "rev-vdW-DF2_prefactor_over_the_top_at_300_°C_per_s": "2.0e+12", "log10_rate_constant_per_s": {"rev-vdW-DF2": [7.6, 8.5, 9.0], "r²SCAN+rVV10": [7.4, 8.3, 8.9], "optB88-vdW": [6.9, 7.9, 8.5], "RPBE": [6.5, 7.6, 8.3], "range": [1.1, 0.9, 0.7], "range_without_RPBE": [0.7, 0.6, 0.5]}}, "backward": {"rev-vdW-DF2_zero_point_change_to_the_top_eV": 0.0, "rev-vdW-DF2_prefactor_over_the_top_at_300_°C_per_s": "2.2e+12", "log10_rate_constant_per_s": {"rev-vdW-DF2": [4.3, 5.7, 6.7], "r²SCAN+rVV10": [4.2, 5.6, 6.6], "optB88-vdW": [4.5, 5.9, 6.8], "RPBE": [4.4, 5.8, 6.7], "range": [0.3, 0.3, 0.2], "range_without_RPBE": [0.3, 0.3, 0.2]}}}, "in_rev-vdW-DF2": {"apart": {"AlCl3F*": "Cl to 1 Rh (×2); F to 1 Al", "AlCl2F*": "Al to 1 Al and 2 Rh; Cl to 1 Rh; F to 1 Al", "Cl*": "Cl to 1 Al and 2 Rh"}, "along_the_path": {"before": {"eV_against_the_top_on_the_structures_mesh": -0.49, "parting_Al1–Cl2_Å": 2.18, "bonded": "Cl to 1 Rh (×2); F to 1 Al"}, "top": {"eV_against_the_top_on_the_structures_mesh": 0.0, "parting_Al1–Cl2_Å": 2.35, "bonded": "Al to 1 Al and 1 Rh; Cl to 1 Al and 1 Rh; Cl to 1 Rh; F to 1 Al"}, "after": {"eV_against_the_top_on_the_structures_mesh": -0.82, "parting_Al1–Cl2_Å": 5.46, "bonded": "Al to 1 Al and 1 Rh; Cl to 1 Al and 2 Rh; Cl to 1 Rh; F to 1 Al"}}, "at_the_top": {"bonds_to_the_slab_Å": {"Al1–Rh(s)": [2.76], "Al1–Al(s)": [2.93], "Cl2–Rh(s)": [2.56], "Cl2–Al(s)": [2.61], "Cl4–Rh(s)": [2.58], "F5–Al(s)": [1.88]}, "own_bonds_Å": {"Al1–Cl2": 2.35, "Al1–Cl3": 2.11, "Al1–Cl4": 2.21, "Al1–F5": 1.79}, "bader_charge_e": -0.8, "bader_charges_e": {"Al1": 2.37, "Cl2": -0.72, "Cl3": -0.78, "Cl4": -0.71, "F5": -0.96}, "work_function_eV": {"clean": 5.05, "with_it": 5.65}, "d_band_centre_of_the_bonded_atoms_when_clean_eV": -1.61, "largest_move_of_a_slab_atom_Å": 0.16, "wavenumbers_cm-1": "54i 39 49 74 88 116 152 169 185 212 245 371 381 505 540", "structure_Å": "Al1 0.00 0.00 2.48; Cl2 -0.47 2.28 2.17; Cl3 0.83 0.28 4.41; Cl4 -1.97 -0.99 2.47; F5 0.99 -1.40 1.94; Al(s) 0.91 -1.38 0.06; Rh(s) 0.06 1.11 -0.05; Al(s) -0.92 3.59 -0.05; Rh(s) -1.75 -1.30 -0.08"}}, "run_times": ["a search for a fragment's poses with the learned potential PET-MAD (69 atoms): 358 s on 16 vCPUs (AMD EPYC).", "a search for a step's saddles with the learned potential PET-MAD (69 atoms): 618 s on 16 vCPUs (AMD EPYC).", "rev-vdW-DF2 search for a saddle and its ends in our DFT code, with the learned potential PET-MAD choosing the steps, 2 runs (69 atoms): 348 to 451 s each on 16 vCPUs (AMD EPYC).", "rev-vdW-DF2 relaxation of a slab in our DFT code (64 atoms): 21 s on 16 vCPUs (AMD EPYC).", "rev-vdW-DF2 single point on a slab in our DFT code, with a search for lower electronic states, 3 runs (64 to 69 atoms): 12 to 176 s each on 16 vCPUs (AMD EPYC).", "r²SCAN+rVV10 single point on a slab in our DFT code, with a search for lower electronic states, 2 runs (64 to 69 atoms): 72 to 213 s each on 16 vCPUs (AMD EPYC, Intel Xeon).", "optB88-vdW single point on a slab in our DFT code, with a search for lower electronic states, 2 runs (64 to 69 atoms): 21 to 30 s each on 16 vCPUs (AMD EPYC).", "RPBE single point on a slab in our DFT code, with a search for lower electronic states, 2 runs (64 to 69 atoms): 18 to 28 s each on 16 vCPUs (AMD EPYC).", "searches for saddles and their ends with a learned potential, and not DFT (69 atoms): 17 s on one shared H100.", "rev-vdW-DF2 force constants of an adsorbate by finite differences in our DFT code (69 atoms): 287 s on 16 vCPUs (AMD EPYC)."]}